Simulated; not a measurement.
{"formula": "C12H34Cl2N4O2P2Pt", "space_group": "P-1", "property": "orbital make-up of the electronic states", "method": {"name": "r²SCAN+rVV10, with Löwdin's projections of the states", "program": "our DFT code", "known_error": "In our tests on 61 crystals, our DFT code and VASP agreed within 0.05 eV on a centre and 1 point on a share nine times in ten, but another choice of orbitals often changes a share by 10 to 60% of itself, and typically moves a centre by 0.1 eV, or by 0.3 for an early metal's d and 0.7 for a metal's p."}, "notes": ["Our DFT code projects the states on free atoms' orbitals, made orthogonal by Löwdin's method, and our own script averages over energy, so counts and shares are approximate.", "A shell's centre is the mean energy of the middle 80% of its filled states, over all its element's atoms, and its marks are the means around their 10% and 90% points. Its count includes its share of the bonds, so a formally empty shell has one too.", "Energies are from the valence-band top, and states are counted down to −12 eV. A shell may have gaps between its marks, so its centre is a mean and needn't be a level. Weight in a distant band can pull a mark far out, and the centre too.", "The shares of the highest filled and the lowest empty state are means over any states that are degenerate with them. Those within 0.3 eV can differ, since a flatter band nearby can outweigh that state.", "These states are calculated without spin–orbit coupling, which would split Pt 5d.", "The remaining notes are on the crystal's structure and ground state.", "In a crystal of molecules, the gap in r²SCAN+rVV10 was typically 35 to 45% narrower than by G₀W₀ in our tests."], "caution": "Some of these results are doubtful; see the notes after them.", "structure": {"cell": {"a": 8.007, "b": 8.379, "c": 9.493, "alpha": 109.66, "beta": 107.46, "gamma": 105.07}, "sites": [["N", "2i", 0.3373, 0.3624, 0.1969], ["N", "2i", 0.3975, 0.1603, 0.0283], ["H", "2i", 0.0142, 0.2434, 0.652], ["H", "2i", -0.0053, 0.3643, 0.3373], ["H", "2i", 0.1639, 0.1363, 0.7245], ["H", "2i", 0.1333, 0.5729, 0.4348], ["H", "2i", 0.1666, 0.6627, 0.0646], ["H", "2i", 0.1697, 0.3439, 0.8669], ["H", "2i", 0.1866, 0.2064, 0.4431], ["H", "2i", 0.2833, 0.7475, 0.2832], ["H", "2i", 0.2634, 0.4082, 0.2616], ["H", "2i", 0.295, 0.0648, 0.5047], ["H", "2i", 0.3034, 0.683, 0.8666], ["H", "2i", 0.3791, 0.8712, 0.1852], ["H", "2i", 0.3601, 0.0486, 0.9205], ["H", "2i", 0.3921, 0.1939, 0.4105], ["H", "2i", 0.3692, 0.5297, 0.6437], ["H", "2i", 0.4312, 0.3997, 0.7497], ["H", "2i", 0.4477, 0.6172, 1.0008], ["Pt", "1a", 0, 0, 0], ["C", "2i", 0.0792, 0.2145, 0.7543], ["C", "2i", 0.2479, 0.7869, 0.1828], ["C", "2i", 0.2667, 0.1884, 0.0821], ["C", "2i", 0.2611, 0.117, 0.4132], ["C", "2i", 0.4373, 0.6661, 0.9061], ["C", "2i", 0.4609, 0.5389, 0.7605], ["P", "2i", 0.1066, 0.9222, 0.2123], ["O", "2i", 0.0921, 0.46, 0.3343], ["Cl", "2i", 0.2352, 0.8341, 0.6494]], "relaxed_in": "r²SCAN+rVV10", "starting_structure": "a measured one from the Crystallography Open Database"}, "values": {"filled_shells": {"N 2p": {"electrons_per_atom": 3.8, "centre_eV": -5.18, "lower_mark_eV": -10.4, "upper_mark_eV": -0.1}, "H 1s": {"electrons_per_atom": 0.6, "centre_eV": -5.16, "lower_mark_eV": -8.9, "upper_mark_eV": -2.7}, "Pt 5d": {"electrons_per_atom": 8.8, "centre_eV": -1.63, "lower_mark_eV": -5.2, "upper_mark_eV": -0.3}, "C 2p": {"electrons_per_atom": 3.1, "centre_eV": -4.66, "lower_mark_eV": -7.7, "upper_mark_eV": -2.4}, "P 3p": {"electrons_per_atom": 2.4, "centre_eV": -3.39, "lower_mark_eV": -5.9, "upper_mark_eV": -0.7}, "O 2p": {"electrons_per_atom": 5.0, "centre_eV": -3.69, "lower_mark_eV": -7.2, "upper_mark_eV": -1.3}, "Cl 3p": {"electrons_per_atom": 5.7, "centre_eV": -0.73, "lower_mark_eV": -1.3, "upper_mark_eV": -0.4}}, "shares_within_0.3_eV_of_the_valence_band_top_percent": {"N 2p": 45, "Pt 5d": 23, "Cl 3p": 11, "H 1s": 8, "C 2p": 5, "P 3p": 1, "O 2p": 1, "the rest": 6}, "shares_within_0.3_eV_of_the_conduction_band_bottom_percent": {"C 2p": 23, "P 3p": 18, "H 1s": 9, "N 2p": 6, "Cl 3p": 1, "the rest": 44}, "shares_of_the_highest_filled_state_percent": {"N 2p": 67, "H 1s": 11, "Cl 3p": 9, "Pt 5d": 6, "C 2p": 5, "O 2p": 1, "the rest": 2}, "shares_of_the_lowest_empty_state_percent": {"P 3p": 20, "C 2p": 18, "H 1s": 11, "N 2p": 3, "Cl 3p": 1, "the rest": 47}}, "ground_state": {"method": "r²SCAN+rVV10", "program": "our DFT code", "energy_above_hull_meV_per_atom": 125, "magnetic_order": "none"}, "notes_on_the_results": {"notes": ["What a shell has below the lowest energy that is counted, as in the 2s bands of N, O and F, is left out, so its count can be short. That limit may run through a band here, so the marks and centres of N 2p may depend on it.", "The rest of the states lies in shells that aren't named, such as most elements' outer s, or in no orbital, as between the atoms. At the conduction-band bottom it is so large that the named shells are a poor description. Most metals' empty p shells aren't projected on, so their neighbours' counts and shares take in part of that weight.", "The remaining notes are on the crystal's structure and ground state.", "Its volume ends 5% smaller than in the measured structure from which it began. The calculation leaves out thermal and zero-point expansion."]}, "run_times": {"this_property": ["Our DFT code, r²SCAN+rVV10 single point with density of states (57 atoms, 48 k-points, 448-point k-mesh for the density of states): 2.1 min on 16 vCPUs (AMD EPYC)."]}}